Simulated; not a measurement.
{"formula": "Sr3Fe2O5Cl2", "space_group": "I4/mmm", "property": "band gap and magnetic moments under pressure", "method": {"name": "r²SCAN+U (U = 2.5 eV on Fe), from cells of slightly less and more volume with the shape and atoms relaxed, at 0 K", "program": "dft", "known_error": "In our tests of r²SCAN on nine mostly stiff crystals without moments, the gap's dE/d ln V was on average 1.0 eV from the measured one and its dE/dP 7 meV per GPa, though a soft crystal's error per GPa can be many times that, and those tests say nothing of a magnet's slopes."}, "notes": ["The remaining notes are on the crystal's structure and ground state.", "In our tests on oxides, the gap in r²SCAN with a U missed measured ones by 0.5 eV on average, and was about as often too wide as too narrow.", "r²SCAN+U can choose the wrong magnetic order, or give one to a crystal that really has none."], "caution": "Some of these results are doubtful; see the notes after them.", "values": {"gap_slope_with_pressure_meV_per_GPa": 2.3, "gap_slope_with_log_volume_eV": -0.15, "least_direct_gap_slope_with_log_volume_eV": -0.24, "log_moment_slope_with_log_volume": 0.04, "hydrostatic_bulk_modulus_GPa": 65.4}, "structure": {"cell": {"a": 3.953, "c": 23.923}, "sites": [["Sr", "2a", 0, 0, 0], ["Sr", "4e", 0, 0, 0.1559], ["Fe", "4e", 0, 0, 0.4215], ["O", "2b", 0, 0, 0.5], ["O", "8g", 0, 0.5, 0.0894], ["Cl", "4e", 0, 0, 0.2959]], "relaxed_in": "r²SCAN+U (U = 2.5 eV on Fe)", "starting_structure": "a measured one from the Crystallography Open Database"}, "ground_state": {"method": "r²SCAN+U", "program": "dft", "energy_above_hull_meV_per_atom": 0, "band_gap_eV": 2.64, "magnetic_order": "antiferromagnetic"}, "notes_on_the_results": {"notes": ["With 2% less and more volume (steps of 0.02 in ln V), and the shape and atoms relaxed, in the same magnetic order, the pressure changes by +1.52 and −1.10 GPa, which is a bulk modulus of 65.4 GPa. Each 1% of volume changes a by 0.13% and c by 0.73%.", "The r²SCAN+U gap changes by +5 meV when squeezed and by −1 meV when stretched, so dE/d ln V is −0.15 eV and dE/dP is 2.3 meV per GPa. The two sides differ, so that slope is rough.", "The least direct gap changes by +7 meV when squeezed and by −3 meV when stretched, so its dE/d ln V is −0.24 eV and its dE/dP is 3.7 meV per GPa. The two sides differ, so that slope is rough.", "The integral of the spin density's size, which is 0.73 μB per atom, changes by −0.09% when squeezed and by +0.08% when stretched, so d ln m/d ln V is 0.04.", "A slope of under 1 eV in the volume is within the method's error, so even its sign is unsure."]}, "run_times": {"this_property": ["r²SCAN+U relaxation in a fixed cell, 8 runs (24 atoms, 100 k-points, spin-polarised): from 28 s (2 steps) to 67 s (5 steps) on 16 vCPUs (AMD EPYC), summing to 6.3 min.", "r²SCAN+U single point with band energies, 3 runs (24 atoms, 100 k-points, spin-polarised): from 23 s (bands at 31 k-points) to 27 s (bands at 35 k-points) on 16 vCPUs (AMD EPYC), summing to 76 s.", "Together these used 2.0 vCPU-hours."]}}